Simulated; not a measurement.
{"step": "SiH2N(CH3)2* → SiHN(CH3)2* + H*", "face": "NiSi(111)", "about": "Part of a network of reactions for the thermal atomic layer deposition of NiSi on itself. The slab was cut from the crystal at rev-vdW-DF2's lattice (a = 5.156, b = 3.364, c = 5.600 Å), and is 8.2 Å thick, with its lowest 57% of atoms held and Ni and Si outermost. In rev-vdW-DF2 it had the lowest surface energy, by only 1 to 3%, of 39 endings of 9 low-index faces that aren't polar, each in its smallest cell, at chemical potentials midway between those of the film's equilibria with its two neighbouring solids. In rev-vdW-DF2's tests of this slab with Cl, CO and an adatom, a finer k-mesh than the energies' moved an energy of adsorption by up to 0.01 eV (0.8%), a wider cell (where the site was the same) by 0.009 eV (0.7%), and more held layers by 0.03 eV (2.3%), where the percentages are of those energies' mean size.", "method": "Plane-wave PAW DFT in our DFT code. rev-vdW-DF2 made the structures and vibrations, from starts that learned potentials proposed, and r²SCAN+rVV10, optB88-vdW and RPBE are single points on those structures. optB88-vdW is close kin to rev-vdW-DF2, so their agreement shows little, and RPBE has no dispersion, so it binds large fragments too weakly. A star marks what is adsorbed. Each fragment is alone in its cell on a clean face, where a film that grows is crowded and rough. Energies are electronic, with no zero-point energy unless they say so. The slab is Ni42Si48, with its lowest 51 atoms held, in a cell of 1.16 nm² by 25 Å, with a dipole correction. Its k-mesh is 2×2 shifted for structures and 3×3 shifted for energies, which are extrapolated from a Gaussian smearing of 0.2 eV. Each energy had a search for lower electronic states. rev-vdW-DF2's also tested for a magnet, and the other methods have spin only where it found one. Wavenumbers are with the slab held still, so by the reduced mass the stretch of a bond to one of its atoms is too low, by up to about half where that atom is much the lighter. Reactants and products are each at their lowest found, and apart, from runs that aren't among those timed here. Atoms count as bonded within 1.22 times the sum of their covalent radii plus 0.1 Å, and hollows of different stacking aren't told apart.", "search": "The learned potential PET-MAD began 18 scans and 40 guesses with the bonds half made, and refined the lowest, which it also tried at 24 other places. Another learned potential climbed from 32 copies of the lowest tops. DFT tried 4 of the lowest paths, and a lower one may exist. Moves between sites and conformers are taken to be faster than the step. One calculator jumped between all these structures, which is the likely cause of any warning on its trajectory's energy.", "known_errors": ["Against 15 barriers of small molecules on Ru, Rh, Ir and NiAl, derived from measurements (three are those of functionals that match molecular beams, one of them RPBE), the mean absolute error was 0.41 eV (46% of the mean size) in rev-vdW-DF2, 0.50 (55%) in r²SCAN+rVV10, 0.35 (39%) in optB88-vdW and 0.16 (18%) in RPBE. On average rev-vdW-DF2 put the 7 from the gas 0.56 eV (77%) too low, the 5 splittings on the surface 0.29 eV (31%) too low and the 3 recombinations 0.28 eV (22%) too high. In rev-vdW-DF2, 29 differences between them of over 0.2 eV (0.87 on average) were 58% off, and 86% had the right sign. So rev-vdW-DF2 missed our pass mark (0.2 eV and 25%, with differences under 50% off and 85% right in sign). RPBE met it. Trends between faces are barely tested. No measured case had a halogen, a precursor or a large ligand, or was on Mo or a silicide.", "A random 162 steps were searched again on PET-MAD alone, about three times as hard and from another seed. In rev-vdW-DF2 its top was over 0.1 eV lower (about 14% of a typical barrier) in 24, and that much higher in 11. Only 10 of the lower ones were converged saddles that lead to the products, and those were at most 0.5 eV lower.", "As a test of the program alone, VASP made r²SCAN+rVV10 single points on the same structures for 1099 steps of smaller fragments without spin. Its barriers differed from our DFT code's by a mean 0.004 eV (0.6% of their mean size), and by at most 0.03."], "outcome": "The top is a saddle that was converged on DFT's forces, with a negative curvature along its mode. DFT relaxations from its two sides gave the structures before and after it. Those could stop at 0.05 eV/Å, so either may be a shelf and no true minimum.", "top_above_the_reactants_eV": {"rev-vdW-DF2": 0.66, "r²SCAN+rVV10": 0.54, "optB88-vdW": 0.77, "RPBE": 0.74, "range": "0.23 eV, 34% of their mean size (0.23 eV without RPBE)"}, "reaction_energy_eV": {"rev-vdW-DF2": -0.47, "r²SCAN+rVV10": -0.66, "optB88-vdW": -0.39, "RPBE": -0.4, "range": "0.27 eV, 56% of their mean size (0.27 eV without RPBE)", "signs": "agree"}, "rates": {"about": "By transition-state theory, at kT/h over the highest in free energy of the top and the two sides, with no tunnelling, diffusion or count of equivalent paths. Where two fragments meet, a constant is per site, and is to be multiplied by both coverages. The adsorbate's atoms vibrate harmonically on a rigid slab, with imaginary modes and those under 50 cm⁻¹ raised to that, which understates the entropy of what is loosely bound.", "°C": [200, 300, 400], "forward": {"rev-vdW-DF2_zero_point_change_to_the_top_eV": -0.07, "rev-vdW-DF2_prefactor_over_the_top_at_300_°C_per_s": "2.7e+12", "log10_rate_constant_per_s": {"rev-vdW-DF2": [6.2, 7.3, 8.1], "r²SCAN+rVV10": [7.4, 8.3, 8.9], "optB88-vdW": [5.0, 6.3, 7.3], "RPBE": [5.3, 6.6, 7.5], "range": [2.4, 2.0, 1.6], "range_without_RPBE": [2.4, 2.0, 1.6]}}, "backward": {"rev-vdW-DF2_zero_point_change_to_the_top_eV": -0.04, "rev-vdW-DF2_prefactor_over_the_top_at_300_°C_per_s": "9.0e+12", "log10_rate_constant_per_s": {"rev-vdW-DF2": [1.3, 3.4, 4.8], "r²SCAN+rVV10": [0.5, 2.7, 4.3], "optB88-vdW": [1.0, 3.1, 4.6], "RPBE": [1.2, 3.3, 4.8], "range": [0.8, 0.7, 0.5], "range_without_RPBE": [0.8, 0.7, 0.5]}}}, "in_rev-vdW-DF2": {"apart": {"SiH2N(CH3)2*": "N to 1 Si; Si to 1 Ni and 1 Si", "SiHN(CH3)2*": "N to 1 Si; Si to 1 Ni and 2 Si", "H*": "H to 1 Si"}, "along_the_path": {"before": {"eV_against_the_top_on_the_structures_mesh": -0.04, "parting_Si10–H12_Å": 1.72, "bonded": "N to 1 Si; Si to 1 Ni and 2 Si; H to 1 Ni"}, "top": {"eV_against_the_top_on_the_structures_mesh": 0.0, "parting_Si10–H12_Å": 2.11, "bonded": "N to 1 Si; Si to 1 Ni and 2 Si; H to 1 Ni"}, "after": {"eV_against_the_top_on_the_structures_mesh": -0.12, "parting_Si10–H12_Å": 2.77, "bonded": "N to 1 Si; Si to 1 Ni and 2 Si; H to 1 Ni and 1 Si"}}, "at_the_top": {"bonds_to_the_slab_Å": {"N5–Si(s)": [1.97], "Si10–Ni(s)": [2.2], "Si10–Si(s)": [2.36, 2.59], "H12–Ni(s)": [1.53]}, "own_bonds_Å": {"C1–N5": 1.48, "N5–C6": 1.49, "N5–Si10": 1.94, "Si10–H11": 1.5}, "bader_charge_e": -0.21, "bader_charges_e": {"C1": 0.28, "N5": -1.47, "C6": 0.28, "Si10": 1.38}, "work_function_eV": {"clean": 4.92, "with_it": 3.99}, "d_band_centre_of_the_bonded_atoms_when_clean_eV": -2.02, "largest_move_of_a_slab_atom_Å": 0.78, "wavenumbers_cm-1": "435i 104 127 160 200 214 252 265 322 337 359 423 506 557 617 685 877 999 1074 1096 1140 1194 1380 1406 1417 1427 1439 1448 1764 2091 2922 2929 2988 2993 3028 3037", "structure_Å": "C1 0.00 0.00 2.54; H2 -0.73 0.82 2.57; H3 0.27 -0.29 3.57; H4 0.89 0.35 2.00; N5 -0.59 -1.18 1.85; C6 -1.79 -1.60 2.62; H7 -1.50 -1.88 3.64; H8 -2.50 -0.76 2.66; H9 -2.28 -2.45 2.13; Si10 0.71 -2.55 1.38; H11 1.17 -3.09 2.70; H12 -1.04 -3.73 1.23; Si(s) -0.83 -1.09 -0.11; Si(s) 1.93 -1.32 -0.22; Ni(s) -0.51 -3.49 -0.19"}}, "notes_on_the_results": {"doubts": ["The top moves an atom of the slab by 0.78 Å, so it doesn't simply lie on the face as that was cut."]}, "run_times": ["a search for a fragment's poses with the learned potential PET-MAD (102 atoms): 751 s on 16 vCPUs (AMD EPYC).", "a search for a step's saddles with the learned potential PET-MAD (102 atoms): 1,628 s on 16 vCPUs (AMD EPYC).", "rev-vdW-DF2 search for a saddle and its ends in our DFT code, with the learned potential PET-MAD choosing the steps, 2 runs (102 atoms): 783 to 799 s each on 16 vCPUs (AMD EPYC, Intel Xeon).", "rev-vdW-DF2 relaxation of a slab in our DFT code (90 atoms): 40 s on 16 vCPUs (AMD EPYC).", "rev-vdW-DF2 single point on a slab in our DFT code, with a search for lower electronic states, 3 runs (90 to 102 atoms): 27 to 890 s each on 16 vCPUs (AMD EPYC, Intel Xeon).", "r²SCAN+rVV10 single point on a slab in our DFT code, with a search for lower electronic states, 2 runs (90 to 102 atoms): 126 to 242 s each on 16 vCPUs (AMD EPYC).", "optB88-vdW single point on a slab in our DFT code, with a search for lower electronic states, 2 runs (90 to 102 atoms): 44 to 77 s each on 16 vCPUs (AMD EPYC).", "RPBE single point on a slab in our DFT code, with a search for lower electronic states, 2 runs (90 to 102 atoms): 29 to 64 s each on 16 vCPUs (AMD EPYC).", "searches for saddles and their ends with a learned potential, and not DFT (102 atoms): 53 s on one shared H100.", "rev-vdW-DF2 force constants of an adsorbate by finite differences in our DFT code, 2 runs (102 atoms): 751 to 754 s each on 16 vCPUs (AMD EPYC)."]}